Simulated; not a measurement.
{"formula": "PdPtGe4", "space_group": "Pnc2", "property": "Bader charges", "method": {"name": "r²SCAN, with Bader's analysis of the density", "program": "our DFT code", "known_error": "In our tests on over 100 crystals, our DFT code's and VASP's mean charges of an element differed by 0.01 e in the median, and by about 0.3 e at most, in perchlorates, where our DFT code's match a calculation with all the electrons."}, "notes": ["A Bader charge is not an oxidation state: in a salt it's usually smaller, and in an alloy it also counts how the atoms share the space.", "Our own script averages the atoms' charges, and gives any maximum of the density on a bond between two like atoms of a non-metal or metalloid to those atoms.", "Electrons between the atoms, as in an electride, count as an atom's unless the density has a maximum there.", "The values leave out spin–orbit coupling."], "values": {"mean_charges_e": {"Pd": -0.49, "Pt": -0.87, "Ge": 0.34}, "mean_basin_volumes_Å3": {"Pd": 18.4, "Pt": 21.5, "Ge": 17.0}}, "structure": {"cell": {"a": 5.419, "b": 5.808, "c": 6.865}, "sites": [["Pd", "2a", 0, 0, 0], ["Pt", "2b", 0.5, 0, 0.2071], ["Ge", "4c", 0.1963, 0.1763, 0.702], ["Ge", "4c", 0.3045, 0.6776, 1.0044]], "relaxed_in": "r²SCAN", "starting_structure": "a calculated one from the Alexandria database"}, "ground_state": {"method": "r²SCAN", "program": "our DFT code", "energy_above_hull_meV_per_atom": 84, "magnetic_order": "none"}, "run_times": {"this_property": ["Our DFT code, r²SCAN single point with Bader charges (12 atoms, 420 k-points): 38 s on 16 vCPUs (Intel Xeon)."]}}